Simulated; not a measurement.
{"formula": "C13H19NO5", "space_group": "P2_1", "property": "relaxed structure and formation energy", "method": {"name": "r²SCAN+rVV10", "program": "dft", "known_error": "On molecular and organic crystals with hydrogen in our tests, none with a Hubbard U, it put 14 formation energies 0.1 eV per atom below their measured enthalpies, and made volumes 5% too small, on average. Its competing phases and elements may have used any of our builds. Put on one zero, their energies agreed within 0.13 meV per atom in nine of ten, but about one magnetic run in fifty ended in another state."}, "notes": ["The hull is built from a list of measured and predicted phases of these elements, in the same method. Most of those were relaxed by a learned potential and then loosely by DFT, which in a few left the potential's cell as it was.", "The formation energy leaves out zero-point energy, which matters with so much hydrogen.", "The cohesive energy is relative to free atoms, and not to free molecules.", "An organic compound can lie far above the hull and still keep, since its bonds change only over high barriers.", "The groups are judged by their atoms' distances, and leave out bonds to metals.", "A label such as C1 counts that element's sites, in the structure's order.", "The formation energy is relative to graphite, H₂ molecules, O₂ molecules and N₂ molecules.", "Our list of phases has no other structure of this formula, so none was compared.", "In a crystal of molecules, the gap in r²SCAN+rVV10 was typically 35 to 45% narrower than by G₀W₀ in our tests."], "structure": {"cell": {"a": 5.403, "b": 8.254, "c": 14.427, "beta": 95.42}, "sites": [["C", "2a", 0.0347, 0, 0.131], ["C", "2a", 0.0237, 0.3125, 0.6189], ["C", "2a", 0.0768, 0.8977, 0.0471], ["C", "2a", 0.0806, 0.7214, 0.3321], ["C", "2a", 0.0935, 0.5898, 0.6651], ["C", "2a", 0.113, 0.4671, 0.5856], ["C", "2a", 0.1533, 0.0842, 0.2891], ["C", "2a", 0.1275, 0.4137, 0.0319], ["C", "2a", 0.214, 0.6736, 0.2539], ["C", "2a", 0.2338, 0.8584, 0.6904], ["C", "2a", 0.3416, 0.8308, 0.2241], ["C", "2a", 0.3302, 0.2903, 0.0278], ["C", "2a", 0.408, 0.3602, 0.4918], ["H", "2a", -0.0042, 0.5087, 0.5235], ["H", "2a", 0.0528, 0.4013, 0.0991], ["H", "2a", 0.1038, 0.7709, 0.0658], ["H", "2a", 0.0837, 0.6279, 0.1972], ["H", "2a", 0.1307, 0.8715, 0.7518], ["H", "2a", 0.1789, 0.2051, 0.2606], ["H", "2a", 0.2176, 0.5325, 0.031], ["H", "2a", 0.2518, 0.9405, 0.0233], ["H", "2a", 0.2485, 0.5656, 0.718], ["H", "2a", 0.2366, 0.9746, 0.6546], ["H", "2a", 0.3075, 0.0594, 0.3415], ["H", "2a", 0.3094, 0.4038, 0.4266], ["H", "2a", 0.3551, 0.5803, 0.2702], ["H", "2a", 0.3445, 0.2367, 0.5048], ["H", "2a", 0.4309, 0.8099, 0.1605], ["H", "2a", 0.3818, 0.7092, 0.8976], ["H", "2a", 0.4236, 0.8208, 0.7142], ["H", "2a", 0.3926, 0.857, 0.5132], ["H", "2a", 0.4848, 0.8629, 0.2792], ["O", "2a", 0.1077, 0.6185, 0.8759], ["O", "2a", 0.1202, 0.7453, 0.6258], ["O", "2a", 0.3613, 0.2069, 0.9602], ["O", "2a", 0.3652, 0.4646, 0.5668], ["O", "2a", 0.4761, 0.2838, 0.1073], ["N", "2a", 0.1692, 0.9681, 0.2124]], "relaxed_in": "r²SCAN+rVV10", "before_relaxation": {"source": "a measured one from the Crystallography Open Database", "space_group": "P2_1", "cell": {"a": 5.555, "b": 8.354, "c": 14.681, "beta": 95.76}, "sites": [["C", "2a", 0.0203, 0, 0.1311], ["C", "2a", 0.0346, 0.3144, 0.6235], ["C", "2a", 0.063, 0.8985, 0.0483], ["C", "2a", 0.0663, 0.726, 0.3297], ["C", "2a", 0.1048, 0.5893, 0.6683], ["C", "2a", 0.1231, 0.4684, 0.5906], ["C", "2a", 0.1352, 0.0837, 0.287], ["C", "2a", 0.1367, 0.4131, 0.0307], ["C", "2a", 0.2013, 0.6779, 0.2532], ["C", "2a", 0.2407, 0.8564, 0.691], ["C", "2a", 0.322, 0.8329, 0.2233], ["C", "2a", 0.3372, 0.2945, 0.0253], ["C", "2a", 0.4068, 0.3637, 0.4971], ["H", "2a", 0.0188, 0.5036, 0.5347], ["H", "2a", 0.0652, 0.3976, 0.0892], ["H", "2a", 0.0771, 0.785, 0.0675], ["H", "2a", 0.0909, 0.6334, 0.2023], ["H", "2a", 0.1491, 0.8654, 0.7445], ["H", "2a", 0.1667, 0.192, 0.2635], ["H", "2a", 0.2049, 0.5226, 0.0309], ["H", "2a", 0.2188, 0.9304, 0.0263], ["H", "2a", 0.2426, 0.5718, 0.7166], ["H", "2a", 0.2453, 0.9608, 0.6609], ["H", "2a", 0.2672, 0.0589, 0.3353], ["H", "2a", 0.3161, 0.405, 0.4414], ["H", "2a", 0.3247, 0.5963, 0.2731], ["H", "2a", 0.3516, 0.2551, 0.5093], ["H", "2a", 0.3919, 0.8134, 0.1649], ["H", "2a", 0.4065, 0.7242, 0.9022], ["H", "2a", 0.4061, 0.8213, 0.7108], ["H", "2a", 0.4203, 0.8615, 0.511], ["H", "2a", 0.456, 0.8621, 0.2699], ["O", "2a", 0.1183, 0.6161, 0.8768], ["O", "2a", 0.1274, 0.7433, 0.629], ["O", "2a", 0.3679, 0.2147, 0.959], ["O", "2a", 0.3677, 0.4646, 0.5723], ["O", "2a", 0.4783, 0.2873, 0.1035], ["N", "2a", 0.1495, 0.9682, 0.2113]]}}, "values": {"formation_energy_eV_per_atom": -0.273, "energy_above_hull_meV_per_atom": 239, "cohesive_energy_eV_per_atom": 4.58, "band_gap_eV": 4.66, "gap_is_direct": true, "least_direct_gap_eV": 4.66, "density_g_per_cm3": 1.4, "volume_Å3_per_atom": 8.43, "magnetic_order": "none", "covalent_groups_of_non_metals_per_formula_unit": {"C13H19NO5": 1}, "dimensions_of_bonding": 0, "is_polar": true, "nearest_neighbours_Å": {"H–O": 0.99, "C–H": 1.09, "C–C": 1.21, "C–O": 1.22, "C–N": 1.35}, "neighbours": {"C1": "1 O at 1.24 Å, 1 N at 1.35 Å (O–C–N 120°) and 1 C at 1.51 Å", "C2 and C4": "2 C (1 at 1.21 and 1 at 1.45 to 1.46 Å) (157° apart)", "C3, C8 and C9": "2 H at 1.09 to 1.10 Å (107 to 108° apart) and 2 C at 1.45 to 1.55 Å (C–C–C 105 to 114°)", "C5 and C6": "1 H at 1.10 Å, 1 O at 1.41 to 1.42 Å and 2 C at 1.46 to 1.54 Å", "C7 and C11": "2 H at 1.09 Å (108° apart), 1 N at 1.47 Å and 1 C at 1.54 to 1.55 Å (N–C–C 113 to 117°)", "C10 and C13": "3 H at 1.09 to 1.10 Å and 1 O at 1.42 Å", "C12": "2 O at 1.22 and 1.33 Å (124° apart) and 1 C at 1.50 Å", "H1, H2, H3, H4, H5, H6, H7, H8, H9, H10, H11, H12, H13, H14, H15, H17, H18 and H19": "1 C at 1.09 to 1.10 Å", "H16": "1 O at 0.99 Å, facing 1 O at 1.66 Å (O–H···O 161°)", "O1 and O3": "1 C at 1.22 to 1.24 Å", "O2 and O4": "2 C at 1.41 to 1.42 Å (113° apart)", "O5": "1 H at 0.99 Å and 1 C at 1.33 Å", "N": "3 C (1 at 1.35 and 2 at 1.47 Å)"}, "lowest_mixture_of_other_formulas": [{"formula": "H2O", "space_group": "R-3", "share_of_atoms": 0.316, "formation_energy_eV_per_atom": -1.067, "structure_is_from": "the Materials Project"}, {"formula": "C", "share_of_atoms": 0.303}, {"formula": "CH4", "space_group": "I-43m", "share_of_atoms": 0.197, "formation_energy_eV_per_atom": -0.258, "structure_is_from": "the Materials Project"}, {"formula": "NH3·H2O", "space_group": "Pbca", "share_of_atoms": 0.184, "formation_energy_eV_per_atom": -0.675}], "energy_above_that_mixture_meV_per_atom": 239}, "measured": ["Measured at 150 K: a = 5.555 Å, b = 8.354 Å, c = 14.681 Å and β = 95.76° (Journal of the American Chemical Society, 2012; COD 4118003). The relaxed volume is 5.5% smaller. In the measured cell, the relaxed fractional coordinates put every atom but H within 0.11 Å of its measured place, and every H within 0.24 Å. A measured place of H is often rough, above all where it was found with X-rays, which hardly see H and put it too near the atom that it is bonded to."], "notes_on_the_results": {"notes": ["DFT reaches this structure both by itself and after a learned potential has taken the relaxation's first steps. No distortion of lower symmetry was looked for, except any that an order of spins or orbitals brings, so the crystal may be unstable against one.", "Its volume ends 6% smaller than in the measured structure from which it began. The calculation leaves out thermal and zero-point expansion.", "The strongest bonds, judged by their lengths, form separate C₁₃H₁₉O₅N groups, and the shortest contact between those is H–O at 1.66 Å. Between atoms other than H it is O–O at 2.62 Å.", "No moments survive from a start with parallel spins.", "The band gap is direct, at a point near k = (0.33, 0, −0.22). The valence bands are as high at Γ, to within 0.01 eV. Here k is in the reciprocal axes of the conventional cell."]}, "run_times": {"relaxation_and_ground_state": ["The learned potential PET-MAD, first guess at the structure, which DFT may not use (76 atoms): 55 s on 4 vCPUs (AMD EPYC).", "r²SCAN+rVV10 single point, 2 runs (76 atoms, 16 k-points, spin-polarised): 23 s each on 16 vCPUs (AMD EPYC).", "r²SCAN+rVV10 relaxation, 4 runs (76 atoms): from 30 s (12 k-points, 8 steps) to 48 s (16 k-points, 14 steps) on 16 vCPUs, summing to 2.5 min.", "r²SCAN+rVV10 single point with band energies, 2 runs (76 atoms, 16 k-points): 47 s (bands at 67 k-points) and 47 s (bands at 26 k-points) on 16 vCPUs.", "Together these used 82 vCPU-minutes."]}}